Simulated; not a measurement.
{"formula": "La2Zr2O7", "space_group": "Fd-3m", "property": "point defect", "of": {"defect": "Hf on La's site"}, "method": {"name": "HSE06 supercell at one k-point, with the atoms held where r²SCAN left them after a search in PBEsol, and corrected for its size", "program": "VASP 6.6.1, with our DFT code for the band gap and the permittivities, and pydefect 0.10.1 for the correction", "known_error": "Twenty donors' levels were 0.13 eV from measured ones on average, but the eight deeper than 0.1 eV were 0.3 off and the worst 1.2."}, "notes": ["Where Hf has a partly filled d or f shell, its levels are less sure, since its structures and spins are r²SCAN's, and a hybrid too can misplace such a shell.", "The remaining notes are on the crystal's structure and ground state.", "The gap in r²SCAN is typically 20 to 30% too narrow, by our tests."], "caution": "Some of these results are doubtful; see the notes after them.", "structure": {"origin_choice": 2, "cell": {"a": 10.814}, "sites": [["La", "16c", 0, 0, 0], ["Zr", "16d", 0.5, 0.5, 0.5], ["O", "8a", 0.125, 0.125, 0.125], ["O", "48f", 0.4184, 0.125, 0.125]], "relaxed_in": "r²SCAN", "starting_structure": "a measured one from the Crystallography Open Database"}, "values": {"host_band_gap_eV": 5.6, "stable_charges": null, "transition_levels": [{"charges": "+1/-1", "above_valence_band_eV": null, "below_conduction_band_eV": null}, {"charges": "-1/-3", "above_valence_band_eV": null, "below_conduction_band_eV": null}]}, "ground_state": {"method": "r²SCAN", "program": "our DFT code", "energy_above_hull_meV_per_atom": 0, "magnetic_order": "none"}, "notes_on_the_results": {"notes": ["Charges from +1 to −3 were calculated, in a supercell of 88 atoms whose images lie 10.8 Å apart. There, at one mean-value k-point, away from Γ, VASP relaxed 17 defect structures with PBEsol, and then, with r²SCAN, the best at each charge that the defect held. A relaxation stops, often at its first step in the second functional, once it is predicted to gain under 4 meV more in the first or 8 meV in the second, and that gain is counted. One that runs out of steps may have up to 50 meV left. The size correction (after Kumagai and Oba) uses a static permittivity of 30.", "VASP then ran HSE06 on four of the defect's structures and on the perfect cell, with the atoms held. Those are the states that were stable in r²SCAN or might become so, and the hybrid hasn't tested any other charge. The valence-band top is the perfect cell's highest level, moved by r²SCAN's step from its k-point to the true top, and the gap of 5.6 eV is HSE06's by our DFT code.", "As the Fermi level rises through the gap, the defect's charge seems to go from +1 to −1, then −3. (+1/−1) isn't settled: at a charge of 0, the search for a trapped electron found only one that has at most a quarter of its orbital on any one atom, and whose depth this method can't give. Such a carrier can still be a small polaron that one atom shares with its neighbours. By r²SCAN or r²SCAN+rVV10, with the self-interaction taken out, most that we examined had over two thirds of their orbital on seven atoms. Whatever that state's energy, the charges +1 and −1 cross 4.51 eV above the valence-band top and 1.09 eV below the conduction-band bottom, so the donor level is at least that deep. The charge of −1 may not be stable at all, since the state at a charge of 0 may lie lower. (−1/−3) isn't settled, and came out 4.74 eV above the valence-band top and 0.86 eV below the conduction-band bottom. It takes more than one electron at once (negative U), and there the charge −2 lies 0.25 eV higher.", "Counting from the valence-band top, the study from r²SCAN's energies, in the same gap, has (+1/−1) unsettled at 4.40 eV; (−1/−3) at 4.62 eV.", "At a charge of +1, it has 5 O at 2.00 to 2.11 Å, where La had 8 O at 2.34 to 2.64 Å (of which 3 O are now 3.27 to 3.59 Å away), and lies 0.7 Å off the site. At a charge of −1, it has 5 O at 1.99 to 2.10 Å, where La had 8 O at 2.34 to 2.64 Å (of which 3 O are now 3.17 to 3.54 Å away), and lies 0.7 Å off the site. At a charge of −3, it has 5 O at 1.97 to 2.07 Å, where La had 8 O at 2.34 to 2.64 Å (of which 3 O are now 3.24 to 3.51 Å away), and lies 0.7 Å off the site.", "Places off the site weren't searched at a charge of +1, and so small an ion may lie lower at one. Only the nearest neighbours are listed, so longer bonds may be left out.", "HSE06 often makes so wide a gap too narrow, by a few tenths of an eV or, in the widest, by over 2 eV, so levels may lie further from one edge or both than is given, and one just inside the true gap may be missed.", "The remaining notes are on the crystal's structure and ground state.", "Learned potentials relaxed some other structures of this formula and put them higher, and DFT didn't calculate them, so one may still be lower."]}, "run_times": {"this_property": ["Our DFT code, r²SCAN single point (22 atoms, 3×3×3 k-mesh): 5 s on 4 vCPUs (AMD EPYC).", "Our DFT code, HSE06 single point (22 atoms, 16 k-points): 23 s on 16 vCPUs (AMD EPYC).", "Our DFT code, r²SCAN single point with band energies (22 atoms, 4×4×4 k-mesh, bands at 4 k-points): 12 s on 4 vCPUs (AMD EPYC).", "Our DFT code, r²SCAN DFPT Γ-point phonons, permittivity and Born charges with their ground state (22 atoms, 3×3×3 k-mesh, further k-points of its own for the field's response): 35 s on 16 vCPUs (AMD EPYC).", "pydefect, finite-size charge corrections, 31 runs: 2 to 5 s each on 4 vCPUs, summing to 90 s.", "Its runs, timed or not, include those on the perfect crystal, and the semilocal search for the defect's structures."]}}